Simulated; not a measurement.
{"formula": "K3BAs2", "space_group": "C2/c", "property": "phonon spectrum", "method": {"name": "harmonic phonons by finite displacements in r²SCAN+rVV10", "program": "The DFT code for the forces and phonopy 4.13 for the interpolation, with our own scripts for the force constants and sums", "known_error": "In our tests of r²SCAN on insulators without moments, the highest optical frequency at Γ, without any longitudinal shift, was typically 1.3% from the measured one (91 crystals) and the entropy at 298 K 1.2% (62), with nine in ten within about 6 and 4%, but one soft polar mode was 30% too low."}, "notes": ["The force constants are from frozen waves at 6 distinct wavevectors, on a superlattice that is at least 13 Å across.", "The LO–TO splitting is from Born charges and ε∞ found by perturbation theory with r²SCAN.", "The optical frequencies at Γ are without the shift of the longitudinal modes.", "The sums over the modes are given whether or not the crystal survives to each temperature, and leave out anharmonicity and thermal expansion.", "An instability between the calculated wavevectors could be missed, as could a weak one to a uniform strain.", "The Debye temperature is that of a Debye spectrum with the same mean frequency, and can lie far from the usual one, which rests on the sound waves.", "The dispersion's lines are in the reciprocal axes of the conventional cell, and run from Γ up to the wave that doubles the primitive cell. A point with * is interpolated, which is least sure for the lowest branches, and can make a real mode imaginary. At ζ = 0 the longitudinal modes have their shift for that direction.", "Wavevectors q are in the reciprocal axes of the conventional cell.", "The remaining notes are on the crystal's structure and ground state.", "The gap in r²SCAN+rVV10 is typically 20 to 30% too narrow, by our tests."], "structure": {"cell": {"a": 9.483, "b": 8.987, "c": 9.194, "beta": 111.88}, "sites": [["K", "4e", 0, 0.1475, 0.25], ["K", "8f", 0.2025, 0.4467, 0.982], ["B", "4e", 0, 0.7838, 0.25], ["As", "8f", 0.1324, 0.2214, 0.6424]], "relaxed_in": "r²SCAN+rVV10", "starting_structure": "a calculated one from the Materials Project"}, "values": {"has_imaginary_modes": false, "highest_frequency_cm-1": 1029, "optical_frequencies_at_gamma_cm-1": [56, 62, 62, 66, 70, 73, 74, 77, 80, 83, 89, 90, 96, 96, 96, 108, 113, 117, 117, 120, 123, 136, 137, 145, 148, 297, 298, 347, 351, 354, 359, 996, 1000], "highest_longitudinal_frequency_at_gamma_cm-1": 1029, "frequencies_at_zone_boundary_cm-1": {"q = (1/2, 1/2, 1/2)": [35, 43, 49, 50, 53, 56, 58, 65, 71, 77, 79, 86, 86, 91, 92, 97, 99, 102, 104, 109, 113, 115, 119, 122, 137, 143, 148, 154, 298, 298, 346, 353, 354, 363, 998, 1021], "q = (0, 0, 1/2)": [37, 37, 42, 42, 55, 55, 66, 66, 71, 71, 76, 76, 84, 84, 93, 93, 104, 104, 110, 110, 116, 116, 126, 126, 142, 142, 147, 147, 298, 298, 349, 349, 359, 359, 1004, 1004], "q = (1, 0, 0)": [39, 43, 53, 55, 62, 64, 68, 70, 76, 78, 78, 79, 84, 89, 89, 91, 97, 97, 101, 103, 107, 109, 122, 126, 137, 146, 151, 152, 298, 299, 347, 353, 357, 359, 1006, 1021], "q = (1/2, 1/2, 0)": [41, 45, 50, 50, 53, 59, 63, 70, 74, 75, 76, 81, 82, 93, 93, 95, 97, 100, 102, 108, 113, 116, 121, 130, 133, 139, 145, 158, 298, 298, 350, 351, 358, 358, 1006, 1009], "q = (1, 0, 1/2)": [42, 42, 50, 50, 66, 66, 73, 73, 74, 74, 80, 80, 83, 83, 92, 92, 97, 97, 109, 109, 115, 115, 120, 120, 133, 133, 152, 152, 299, 299, 352, 352, 357, 357, 1015, 1015]}, "dispersion_cm-1": {"(ζ, 0, 0)": {"ζ = 0": [0, 0, 0, 56, 62, 62, 67, 70, 74, 77, 80, 81, 83, 89, 90, 96, 96, 102, 111, 113, 117, 117, 120, 136, 137, 140, 145, 148, 297, 298, 347, 351, 354, 363, 1000, 1014], "ζ = 1/2*": [31, 45, 49, 57, 57, 61, 66, 71, 71, 73, 75, 85, 87, 87, 89, 95, 97, 98, 107, 111, 115, 117, 122, 122, 133, 138, 146, 155, 299, 299, 349, 351, 356, 358, 1010, 1012], "ζ = 1": [39, 43, 53, 55, 62, 64, 68, 70, 76, 78, 78, 79, 84, 89, 89, 91, 97, 97, 101, 103, 107, 109, 122, 126, 137, 146, 151, 152, 298, 299, 347, 353, 357, 359, 1006, 1021]}, "(0, ζ, 0)": {"ζ = 0": [0, 0, 0, 56, 62, 62, 67, 70, 73, 74, 78, 80, 83, 89, 90, 96, 96, 106, 108, 113, 117, 117, 123, 130, 136, 137, 148, 158, 297, 298, 347, 354, 359, 360, 996, 1000], "ζ = 1/2*": [24, 36, 50, 55, 59, 59, 62, 66, 74, 77, 78, 81, 82, 85, 92, 92, 95, 101, 102, 108, 109, 118, 123, 125, 140, 146, 148, 157, 297, 298, 346, 354, 358, 360, 1000, 1008], "ζ = 1": [39, 43, 53, 55, 62, 64, 68, 70, 76, 78, 78, 79, 84, 89, 89, 91, 97, 97, 101, 103, 107, 109, 122, 126, 137, 146, 151, 152, 298, 299, 347, 353, 357, 359, 1006, 1021]}, "(0, 0, ζ)": {"ζ = 0": [0, 0, 0, 56, 62, 62, 67, 70, 73, 74, 77, 80, 83, 89, 90, 96, 96, 96, 111, 113, 117, 117, 120, 136, 136, 145, 148, 151, 297, 298, 347, 351, 354, 364, 1000, 1008], "ζ = 1/4*": [20, 22, 35, 53, 55, 58, 64, 68, 71, 74, 75, 82, 85, 89, 92, 92, 98, 103, 110, 113, 115, 115, 122, 131, 142, 143, 148, 149, 297, 298, 347, 350, 356, 363, 1001, 1007], "ζ = 1/2": [37, 37, 42, 42, 55, 55, 66, 66, 71, 71, 76, 76, 84, 84, 93, 93, 104, 104, 110, 110, 116, 116, 126, 126, 142, 142, 147, 147, 298, 298, 349, 349, 359, 359, 1004, 1004]}}, "density_of_states": {"bin_width_cm-1": 100, "percent_of_modes": [48, 30, 5, 11, 0, 0, 0, 0, 0, 1, 5]}, "mean_frequency_cm-1": 183, "mean_frequency_by_element_cm-1": {"K": 103, "B": 542, "As": 123}, "debye_temperature_of_the_mean_frequency_K": 351, "widest_gap_cm-1": 628, "branch_groups": [{"branches": 28, "range_cm-1": [0, 160], "kinetic_energy_percent": {"K": 64, "As": 35}}, {"branches": 2, "range_cm-1": [297, 301], "kinetic_energy_percent": {"As": 97}}, {"branches": 4, "range_cm-1": [346, 367], "kinetic_energy_percent": {"B": 94}}, {"branches": 2, "range_cm-1": [995, 1029], "kinetic_energy_percent": {"B": 93}}], "zero_point_energy_meV_per_atom": 34.0, "vibrational_free_energy_meV_per_atom": {"50 K": 33, "100 K": 26, "200 K": 1, "298 K": -35, "600 K": -188, "1000 K": -448}, "vibrational_entropy_J_per_K_mol_atoms": {"50 K": 7.1, "100 K": 17.3, "200 K": 30.8, "298 K": 39.6, "600 K": 56.1, "1000 K": 68.5}, "isochoric_heat_capacity_J_per_K_mol_atoms": {"50 K": 11.4, "100 K": 17.5, "200 K": 21.3, "298 K": 22.7, "600 K": 24.1, "1000 K": 24.6}, "isochoric_specific_heat_at_298_K_J_per_g_K": 0.489, "mean_on_site_force_constant_N_per_m": {"K": 27, "B": 252, "As": 144}, "rms_displacement_along_one_axis_at_298_K_Å": {"K": 0.175, "B": 0.136, "As": 0.159}, "rms_displacement_along_one_axis_at_0_K_Å": {"K": 0.07, "B": 0.068, "As": 0.055}, "rms_displacement_by_axis_at_298_K_Å": {"K": {"a": 0.192, "b": 0.167, "c": 0.174}, "B": {"a": 0.137, "b": 0.137, "c": 0.134}, "As": {"a": 0.146, "b": 0.174, "c": 0.142}}}, "ground_state": {"method": "r²SCAN+rVV10", "program": "dft", "energy_above_hull_meV_per_atom": 0, "magnetic_order": "none"}, "notes_on_the_results": {"notes": ["The zone's boundary is listed only where a wave doubles the cell. The softest mode there has 66% of its kinetic energy on As and 32% on K."]}, "run_times": {"this_property": ["r²SCAN+rVV10 single point (12 atoms, 72 k-points): 19 s on 4 vCPUs (AMD EPYC).", "r²SCAN+rVV10 single point, 84 runs: from 7 s (12 atoms, 72 k-points) to 25 s (24 atoms, 36 k-points) on 16 vCPUs (AMD EPYC), summing to 26 min.", "r²SCAN DFPT permittivity and Born charges with their ground state (12 atoms, 45 k-points, further k-points of its own for the field's response): 22 s on 16 vCPUs (AMD EPYC).", "phonopy, phonon spectrum and thermal properties from given force constants (12 atoms): 6 s on 4 vCPUs (Intel Xeon).", "phonopy, phonon density of states from given force constants (12 atoms): 2 s on 4 vCPUs (Intel Xeon).", "phonopy, phonon dispersion from given force constants (12 atoms): 1 s on 4 vCPUs (Intel Xeon).", "Together these used 7.0 vCPU-hours."]}}